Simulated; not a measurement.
{"formula": "AlTiV2O6", "space_group": "R3", "property": "band gap", "method": {"name": "HSE06, without phonons or spin–orbit coupling", "program": "dft", "known_error": "In our tests on seven magnetic oxides of Ti or V, HSE06's gap was 0.9 to 2.2 eV wider than the measured one."}, "notes": ["Whether the gap is direct is judged in the zone of the magnetic cell, which is twice as large as the crystal's primitive cell and folds its bands.", "HSE06 can hold up moments and open a false gap in a compound that is really a metal, as many with one d electron or a mixed valence are.", "The remaining notes are on the crystal's structure and ground state.", "r²SCAN+U can choose the wrong magnetic order, or give one to a crystal that really has none."], "values": {"band_gap_eV": 1.37, "gap_type": "indirect", "least_direct_gap_eV": 1.4, "sizes_of_the_largest_moments_within_atomic_spheres_μB": {"V": 2.01, "Ti": 0.13}}, "structure": {"cell": {"a": 4.993, "c": 13.724}, "sites": [["Al", "3a", 0, 0, 0], ["Ti", "3a", 0, 0, 0.4981], ["V", "3a", 0, 0, 0.2028], ["V", "3a", 0, 0, 0.7001], ["O", "9b", 0.0129, 0.3776, 0.2695], ["O", "9b", 0.0207, 0.6492, 0.7636]], "relaxed_in": "r²SCAN+U (U = 1.4 eV on Ti and 1 eV on V)", "starting_structure": "a calculated one from the Alexandria database"}, "ground_state": {"method": "r²SCAN+U", "program": "dft", "energy_above_hull_meV_per_atom": 46, "band_gap_eV": 0.62, "magnetic_order": "antiferromagnetic"}, "run_times": {"this_property": ["HSE06 single point with band energies (20 atoms, 49 k-points, bands at 3 k-points, spin-polarised): 57 s on 16 vCPUs (AMD EPYC)."]}}